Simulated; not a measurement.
{"formula": "PbZrO3", "space_group": "Amm2", "property": "vacancy", "of": {"defect": "Pb vacancy", "charge": 0}, "method": {"name": "r²SCAN supercell, relaxed in a fixed cell", "program": "dft", "known_error": "In 25 pure metals the vacancy's energy was 0.3 eV from the measured one on average and up to 1.1 eV off, and five vacancies other than O's in compounds with a gap were 0.2 to 1.1 eV too low; no alloy or metallic compound was checked, and of magnetic compounds only two oxides, whose O vacancies were 0.3 and 0.9 eV too high."}, "notes": ["Only the neutral defect was calculated, though in a crystal with a gap a charged one may cost less.", "The values leave out spin–orbit coupling.", "The remaining notes are on the crystal's structure and ground state.", "A real form can lie above another if it is made at high pressure or temperature. DFT can also misrank two forms, as r²SCAN puts rutile above anatase, and hcp Co above bcc.", "The gap in r²SCAN is typically 20 to 30% too narrow, by our tests.", "With spin–orbit coupling a gap in r²SCAN is usually too narrow, so it needn't be nearer the real one than the gap without."], "caution": "The crystal's structure or ground state is in some doubt; see the notes after the results.", "values": {"formation_energy_with_its_atom_put_in_its_element_eV": null, "element_as": null, "change_of_net_moment_muB": null}, "structure": {"cell": {"a": 4.134, "b": 5.894, "c": 6.024}, "sites": [["Pb", "2a", 0, 0, 0], ["Zr", "2b", 0.5, 0, 0.4408], ["O", "2a", 0, 0, 0.389], ["O", "4e", 0.5, 0.2342, 0.1516]], "relaxed_in": "r²SCAN", "starting_structure": "a calculated one from the Materials Project"}, "ground_state": {"method": "r²SCAN", "program": "dft", "energy_above_hull_meV_per_atom": 41, "magnetic_order": "none"}, "notes_on_the_results": {"notes": ["Its energy isn't settled. The crystal itself has a lower form, into which the defect lets it relax. With the atom put back, the supercell of 60 atoms relaxes to 6 meV per atom under the crystal, or 0.37 eV in all. There O has moved furthest, by 0.32 Å, and to within 0.1 Å the space group is Cc. In a supercell of 60 atoms that repeats every 10.2 Å, the calculation gave 4.71 eV for the vacancy, against fcc Pb (space group Fm-3m). The vacancy is set against the supercell relaxed without it, which lies 0.37 eV under the undistorted crystal. A lone vacancy's energy in this crystal may be very different, so nothing here counts as a value. A learned potential (PET-OMat) finds the crystal itself ready to distort, as DFT does, so DFT started from the undistorted crystal. There was no general search for other minima, and one may be lower. Three further starting structures for DFT had a new bond between two of the vacancy's anions. Those gave no clearly lower form.", "The remaining notes are on the crystal's structure and ground state.", "Another structure of this formula, a measured one (COD 2003071) in space group Pbam, lies 8 meV per atom below the crystal."]}, "run_times": {"this_property": ["The learned potential PET-OMat, relaxations of a supercell with a vacancy (59 atoms, 1 defect position): 92 s on 16 vCPUs (AMD EPYC).", "r²SCAN relaxation in a fixed cell, 5 runs (8 k-points): from 35 s (60 atoms, 7 steps) to 62 s (59 atoms, 16 steps) on 16 vCPUs (AMD EPYC), summing to 4.0 min.", "r²SCAN single point, 10 runs: from 27 s (59 atoms, 8 k-points, spin-polarised) to 44 s (60 atoms, 3×3×3 k-mesh) on 16 vCPUs (AMD EPYC), summing to 5.8 min.", "r²SCAN single point, 2 runs (5 atoms): 4 s (96 k-points) and 12 s (324 k-points) on 4 vCPUs (Intel Xeon).", "Together these used 3.1 vCPU-hours.", "Its runs, timed or not, include those on the perfect crystal, but not any shared ones behind its element's energy."]}}